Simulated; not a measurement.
{"formula": "Mg2VWO6", "space_group": "P2_1/c", "property": "electric field gradients and quadrupole couplings", "method": {"name": "r²SCAN+U (U = 1 eV on V and 3 eV on W)", "program": "dft", "known_error": "In our tests on 74 crystals, none a known magnet or with a U, 83 quadrupole couplings lay typically 10% from the measured ones, but small ones can be far off, and in four salts with nearly degenerate d orbitals Fe's Mössbauer splittings were mostly 1.6 to 3 times too large."}, "notes": ["The gradients are for atoms at rest. Vzz is the tensor's principal value of largest size. A coupling is the size of eQVzz/h, for the isotope's tabulated quadrupole moment Q (Stone, IAEA, INDC(NDS)-0833, 2021). A site's number counts its element's sites in the structure's order.", "Spin–orbit coupling is left out, which can move the gradients at and beside W. In our tests it moved some heavy elements' by next to nothing, and Bi's in Bi₂Se₃ by over half.", "We haven't compared a gradient at W with measurement, so the known error doesn't cover it.", "The gradients are those of the magnetic state, whose order, uneven filling of the orbitals or slight distortion can give a site a gradient or an asymmetry that the structure's symmetry forbids. Where it makes a site's atoms differ, the largest is given. An NQR line leaves out the hyperfine field of that order, which would split it.", "The remaining notes are on the crystal's structure and ground state.", "The gap in r²SCAN+U may be too narrow, but a U on Mo or W can also open a gap in a crystal that is really a metal.", "The magnetic orders were compared without spin–orbit coupling, which is strong on W, and can change which is lowest.", "r²SCAN+U can choose the wrong magnetic order, or give one to a crystal that really has none."], "caution": "Some of these results are doubtful; see the notes after them.", "structure": {"cell": {"a": 5.155, "b": 5.27, "c": 9.129, "beta": 124.25}, "sites": [["Mg", "4e", 0.2483, 0.0469, 0.7471], ["V", "2a", 0, 0, 0], ["W", "2d", 0.5, 0, 0.5], ["O", "4e", 0.1083, 0.1841, 0.4338], ["O", "4e", 0.2689, 0.6914, 0.4332], ["O", "4e", 0.3754, 0.0725, 0.2508]], "relaxed_in": "r²SCAN+U (U = 1 eV on V and 3 eV on W)", "starting_structure": "a calculated one from the Alexandria database"}, "values": {"sites": {"Mg": {"Vzz_1e21_V_per_m2": -1.79, "asymmetry": 0.29, "isotope": "25Mg", "quadrupole_coupling_size_MHz": 8.63, "highest_NQR_line_MHz": 2.55}, "V": {"Vzz_1e21_V_per_m2": -5.6, "asymmetry": 0.94, "Vzz_axis": "at 82° to its shortest bond (to O)", "isotope": "51V", "quadrupole_coupling_size_MHz": 7.05, "highest_NQR_line_MHz": 1.37}, "W": {"Vzz_1e21_V_per_m2": 9.33, "asymmetry": 0.71}, "O1": {"Vzz_1e21_V_per_m2": 3.15, "asymmetry": 0.18, "isotope": "17O", "quadrupole_coupling_size_MHz": 1.95, "highest_NQR_line_MHz": 0.581}, "O2": {"Vzz_1e21_V_per_m2": 1.59, "asymmetry": 0.29, "isotope": "17O", "quadrupole_coupling_size_MHz": 0.984, "highest_NQR_line_MHz": 0.29}, "O3": {"Vzz_1e21_V_per_m2": 4.08, "asymmetry": 0.17, "isotope": "17O", "quadrupole_coupling_size_MHz": 2.53, "highest_NQR_line_MHz": 0.753}}}, "ground_state": {"method": "r²SCAN+U", "program": "dft", "energy_above_hull_meV_per_atom": 94, "magnetic_order": "antiferromagnetic"}, "notes_on_the_results": {"notes": ["By Löwdin's projections, V's d orbitals hold 3.30 electrons, and dxy + dx²−y² − (dxz + dyz)/2 − dz² is −0.55, with z along the axis of Vzz. These counts move charge from anions to cations, so they compare only between sites with like neighbours, and to about 0.03 electron. A positive imbalance makes Vzz more positive, but uneven p orbitals, which aren't counted, often outweigh it.", "Where the asymmetry is near 1, Vzz's sign and axis say little.", "The remaining notes are on the crystal's structure and ground state.", "Another structure of this formula, one from the Materials Project in space group R3, lies 17 meV per atom below the crystal.", "The lowest calculated mixture of competing phases rests on the fitted energy of W, with which that metal's compounds are usually off by 0.1 eV for each of its atoms, and seldom by over 0.3. Alloys and other metal-rich compounds of W are left out in r²SCAN+U, and one of them might lower the mixture.", "The electrons with a U may settle in several states, and this is the lowest that a search found in this cell."]}, "run_times": {"this_property": ["r²SCAN+U single point with electric field gradients (20 atoms, 200 k-points, spin-polarised): 54 s on 16 vCPUs (AMD EPYC).", "r²SCAN+U single point (20 atoms, 200 k-points, spin-polarised): 81 s on 16 vCPUs (AMD EPYC).", "Together these used 36 vCPU-minutes."]}}